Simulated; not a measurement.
{"formula": "CsYZnSe3", "space_group": "Cmcm", "property": "relaxed structure and ground state", "method": {"name": "vdW-DF2", "program": "VASP 6.6.1", "in_general": "The crystal is relaxed with density functional theory in VASP, a plane-wave PAW code, using vdW-DF2, a nonlocal van der Waals functional, with spin. DFT starts from a learned potential's guess (PET-MAD or PET-OMat) where that lies near the starting structure, and from the starting structure too where the guess goes far. A few collinear magnetic orders are tried wherever a moment survives, and the relaxation keeps the starting symmetry unless such an order lowers it. All this is at 0 K, for perfectly ordered crystals, without zero-point energy, spin–orbit coupling or a Hubbard U. VASP gives the energies, forces and stresses, and our own optimiser moves the atoms and the cell, with the stress corrected for the finite cutoff."}, "structure": {"cell": {"a": 4.302, "b": 16.281, "c": 11.248}, "sites": [["Cs", "4c", 0, 0.2599, 0.25], ["Y", "4a", 0, 0, 0], ["Zn", "4c", 0, 0.5426, 0.25], ["Se", "4c", 0, 0.9458, 0.25], ["Se", "8f", 0, 0.3817, 0.5561]], "relaxed_in": "vdW-DF2", "starting_structure": "a measured one from the Crystallography Open Database", "before_relaxation": {"space_group": "Cmcm", "cell": {"a": 4.141, "b": 15.814, "c": 10.928}, "sites": [["Cs", "4c", 0, 0.259, 0.25], ["Y", "4a", 0, 0, 0], ["Zn", "4c", 0, 0.5406, 0.25], ["Se", "4c", 0, 0.9456, 0.25], ["Se", "8f", 0, 0.3813, 0.5578]]}}, "values": {"volume_Å3_per_atom": 32.83, "density_g_per_cm3": 4.42, "formation_energy_eV_per_atom": -1.498, "band_gap_eV": 1.85, "least_direct_gap_eV": 1.85, "magnetic_order": "none"}, "measured": ["Measured at 153 K: a = 4.141 Å, b = 15.814 Å and c = 10.928 Å (Mitchell et al., Inorganic Chemistry, 2002; COD 4317677). The relaxed volume is 10.1% larger. In the measured cell, the relaxed fractional coordinates put every atom within 0.04 Å of its measured place."], "notes_on_the_results": {"notes": ["Relaxed CsYZnSe₃: space group Cmcm, 12 atoms in the primitive cell, 32.83 Å³ per atom, 4.42 g/cm³", "Neighbours: Cs has 8 Se (2 at 3.71, 4 at 3.83 and 2 at 3.97 Å). Y has 6 Se (2 at 2.95 and 4 at 2.96 Å) [YSe₆ octahedron, angles 87 to 93°]. Zn has 4 Se (2 at 2.50 and 2 at 2.67 Å) [ZnSe₄ tetrahedron, angles 107 to 121°]. Se1 has 2 Zn at 2.67 Å (108° apart), 2 Y at 2.95 Å and 2 Cs at 3.71 Å. Se2 has 1 Zn at 2.50 Å, 2 Y at 2.96 Å and 3 Cs (2 at 3.83 and 1 at 3.97 Å). The shortest Y–Zn distance is 3.61 Å.", "Formation energy: −1.498 eV per atom, from bcc Cs (space group Im-3m), hcp Y (space group P6_3/mmc), hcp Zn (space group P6_3/mmc) and trigonal Se (space group P3_121).", "Magnetism: no moments survive from a start with parallel spins.", "Band gap (vdW-DF2): 1.85 eV, direct, at Γ."]}, "run_times": {"this_calculation": ["VASP, vdW-DF2 single point, 2 runs (12 atoms): 93 s (81 k-points) and 2.2 min (20 k-points, spin-polarised, light settings) on 16 vCPUs (AMD EPYC).", "The learned potential PET-OMat, finite-difference Hessian to precondition DFT's relaxation (12 atoms): 13 s on 4 vCPUs (AMD EPYC).", "VASP, vdW-DF2 relaxation (12 atoms, 20 k-points, 3 steps): 3.8 min on 16 vCPUs (AMD EPYC).", "VASP, vdW-DF2 single point with band energies (12 atoms, 24 k-points, bands at 53 k-points): 3.0 min on 16 vCPUs (AMD EPYC).", "Together these used 2.8 vCPU-hours."]}}